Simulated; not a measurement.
{"formula": "Zn2P2O7", "space_group": "C2/m", "property": "point defect", "of": {"defect": "Li on Zn's site"}, "method": {"name": "HSE06 supercell at one k-point, with the atoms held where r²SCAN left them after a search in PBEsol, and corrected for its size", "program": "VASP 6.6.1, with our DFT code for the band gap and the permittivities, and pydefect 0.10.1 for the correction", "known_error": "Only two deep acceptors' levels were checked, which were 0.06 and 0.13 eV deeper than measured; it binds localised holes less deeply than our study in r²SCAN, by up to 2 eV in the widest gaps."}, "notes": ["Charges from +1 to −1 were calculated, in a supercell of 88 atoms whose images lie 9.7 Å apart. There, at one k-point, VASP relaxed six defect structures with PBEsol, and then, with r²SCAN, the best at each charge that the defect held. A relaxation stops, often at its first step in the second functional, once it is predicted to gain under 4 meV more in the first or 8 meV in the second, and that gain is counted. One that runs out of steps may have up to 50 meV left. The size correction (after Kumagai and Oba) uses a static permittivity of 8 to 27 by axis.", "Only the nearest neighbours are listed, so longer bonds may be left out.", "The remaining notes are on the crystal's structure and ground state.", "A real form can lie above another if it is made at high pressure or temperature. DFT can also misrank two forms, as r²SCAN puts rutile above anatase, and hcp Co above bcc.", "The gap in r²SCAN is typically 20 to 30% too narrow, by our tests."], "caution": "Some of these results are doubtful; see the notes after them.", "values": {"host_band_gap_eV": 5.93, "stable_charges": [0, -1], "further_charges_may_be_stable": true, "transition_levels": [{"charges": "0/-1", "above_valence_band_eV": null, "below_conduction_band_eV": null}]}, "structure": {"cell": {"a": 6.563, "b": 8.263, "c": 4.513, "beta": 104.86}, "sites": [["Zn", "4g", 0, 0.3094, 0], ["P", "4i", 0.2157, 0, 0.4071], ["O", "2c", 0, 0, 0.5], ["O", "4i", 0.382, 0, 0.7136], ["O", "8j", 0.2224, 0.153, 0.222]], "relaxed_in": "r²SCAN", "starting_structure": "a calculated one from the Materials Project"}, "ground_state": {"method": "r²SCAN", "program": "our DFT code", "energy_above_hull_meV_per_atom": 10, "magnetic_order": "none"}, "notes_on_the_results": {"notes": ["VASP then ran HSE06 on two of the defect's structures and on the perfect cell, with the atoms held. Those are the states that were stable in r²SCAN or might become so, and the hybrid hasn't tested any other charge. The valence-band top is the perfect cell's highest level, moved by r²SCAN's step from its k-point to the true top, and the gap of 5.9 eV is HSE06's by our DFT code.", "As the Fermi level rises through the gap, the defect's charge goes from 0 to −1. (0/−1) isn't settled: at a charge of 0, the study in r²SCAN traps its hole, and the hybrid binds it less than that study does, and by under 0.6 eV if at all, on a structure from that study. It isn't known whether the defect can turn positive.", "Counting from the valence-band top, the study from r²SCAN's energies, in the same gap, has (0/−1) at 1.25 eV.", "At a charge of −1, it has 6 O at 2.05 to 2.44 Å, where Zn had 6 O at 2.01 to 2.31 Å.", "The study in r²SCAN traps a hole 1.25 eV from the valence-band top, at a charge of 0. Methods can differ by half an eV or more on such a carrier, even on one structure.", "These further numbers aren't settled. A state at a charge of 0 isn't counted, since a carrier is bound less than in the study in r²SCAN. If it is counted, then by HSE06's own states, at 0 and −1, (0/−1) lies 0.47 eV above the valence-band top.", "No starting structure put a second hole into the first one's distortion, so a state with two may lie lower than any here, which would deepen its level or add one.", "HSE06 often makes so wide a gap too narrow, by a few tenths of an eV or, in the widest, by over 2 eV, so levels may lie further from one edge or both than is given, and one just inside the true gap may be missed.", "The remaining notes are on the crystal's structure and ground state.", "The crystal lies 10 meV per atom above another structure of this formula, one from the Materials Project in space group Pbcm."]}, "run_times": {"this_property": ["Our DFT code, r²SCAN single point (11 atoms, 80 k-points): 6 s on 4 vCPUs (Intel Xeon).", "Our DFT code, HSE06 single point with band energies (11 atoms, 48 k-points, bands at 1 k-point): 12 s on 16 vCPUs (Intel Xeon).", "Our DFT code, r²SCAN single point with band energies (11 atoms, 192 k-points, bands at 4 k-points): 8 s on 4 vCPUs (Intel Xeon).", "Our DFT code, r²SCAN DFPT Γ-point phonons, permittivity and Born charges with their ground state (11 atoms, 80 k-points): 1.7 min on 16 vCPUs (Intel Xeon).", "pydefect, finite-size charge corrections, 14 runs: 2 to 5 s each on 4 vCPUs (Intel Xeon), summing to 37 s.", "Its runs, timed or not, include those on the perfect crystal, and the semilocal search for the defect's structures."]}}